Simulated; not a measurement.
{"formula": "CeMg4N4", "space_group": "C2/m", "property": "effective masses", "method": {"name": "r²SCAN without spin–orbit coupling or phonons, as the bare bands' conductivity masses, averaged over each edge's carriers at 300 K", "program": "The DFT code and BoltzTraP2 26.3.1"}, "notes": ["A carrier's mass is the harmonic mean over directions.", "The distance to the next band is the least at one k-point, among the states within 0.1 eV of the edge.", "Coordinates of k are in the reciprocal axes of the conventional cell.", "The remaining notes are on the crystal's structure and ground state.", "The gap in r²SCAN is typically 20 to 30% too narrow, by our tests."], "caution": "Some of these results are doubtful; see the notes after them.", "structure": {"cell": {"a": 10.801, "b": 3.323, "c": 8.027, "beta": 122.9}, "sites": [["Ce", "2a", 0, 0, 0], ["Mg", "4i", 0.1985, 0, 0.8121], ["Mg", "4i", 0.3669, 0, 0.618], ["N", "4i", 0.2262, 0, 0.3102], ["N", "4i", 0.4133, 0, 0.1246]], "relaxed_in": "r²SCAN", "starting_structure": "a calculated one from the Alexandria database"}, "values": {"electron_mass_mₑ": 7.6, "electron_masses_by_direction_mₑ": {"along b": 4.8, "at 4° from the normal to the ab plane": 8.7, "at 4° from a": 14}, "electron_density_of_states_mass_mₑ": 7.2, "effective_density_of_conduction_states_at_300_K_per_cm3": 4.9e+20, "conduction_bottom_at": "zone-boundary point k = (0, 0, 0.5)", "distance_to_the_next_conduction_band_eV": 0.05, "hole_mass_mₑ": 2.9, "hole_masses_by_direction_mₑ": {"along b": 1.1, "at 4° from the normal to the bc plane": 14, "at 4° from c": 19}, "hole_density_of_states_mass_mₑ": 8.2, "effective_density_of_valence_states_at_300_K_per_cm3": 5.9e+20, "valence_top_at": "near k = (0.71, 0.49, −0.16)", "distance_to_the_next_valence_band_eV": 0.41}, "ground_state": {"method": "r²SCAN", "program": "dft", "energy_above_hull_meV_per_atom": 88, "magnetic_order": "none"}, "notes_on_the_results": {"notes": ["HSE06 puts the conduction bottom at Γ, so the electrons' masses may differ from these.", "The conduction band may be cerium's 4f, which r²SCAN misplaces."], "on_the_method": {"known_error": "We have no test on bands as narrow as its electrons', whose masses depend strongly on the functional, and whose real carriers often hop as small polarons."}}, "run_times": {"this_property": ["r²SCAN single point with band energies, 2 runs (9 atoms, 81 k-points): 5 s (bands at 1 k-point) and 16 s (bands at 124 k-points) on 4 vCPUs (Intel Xeon).", "r²SCAN single point with band energies, 4 runs (9 atoms, 81 k-points): from 5 s to 15 s (both of those: bands at 320 k-points) on 16 vCPUs (Intel Xeon), summing to 34 s.", "BoltzTraP2, band interpolation and Boltzmann transport (9 atoms, 5 bands, 635 irreducible k-points): 12 s on 4 vCPUs (AMD EPYC).", "Together these used 11 vCPU-minutes."]}}